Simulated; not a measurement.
{"property": "binding of a point defect to a dislocation", "host": "SiC", "host_structure": "4H", "dislocation": "basal 90° Shockley partial", "burgers_vector": "1/3⟨1-100⟩, 1.78 Å long", "line": "⟨11-20⟩", "glide_plane": "(0001)", "core": "C core", "form": "glide set, with the single-period reconstruction, which in r²SCAN lies 0.08 eV/Å above the lowest form found", "defect": "interstitial Na", "series": ["Interstitials at the basal 90° Shockley partial (C core; single period) in 4H-SiC, by defect", "Interstitial Na at the dislocations of 4H-SiC, by dislocation"], "definition": "The defect's energy in the perfect crystal less that at its best place found at the core, each over the same cell without it, so that a positive value means attraction. The defect is defined by the atoms added and removed, and may take any shape. The main value has the Fermi level at the middle of each method's own gap, and on each side the charge that HSE06 makes stable there, among those found. The cores' own bands keep their filling.", "cell": "A periodic cell of 896 atoms, 12.3 Å long along the line, has two straight dislocations of opposite sign, joined by a ribbon of single Shockley stacking fault. Each lies 19 Å from the nearest other, and the cell was strained to cancel its mean stress, except along the line. The two cores are chemically unlike. One dislocation takes the defect.", "method": "Plane-wave PAW DFT in our DFT code, at 0 K, with no vibrations or spin–orbit coupling. Every run has a cutoff of 330 eV (the middle of its fade, and below the program's default for many elements) and Gaussian smearing of 0.01 eV. r²SCAN relaxed the structures, at its own lattice. The values in HSE06 and a dielectric-dependent r²SCAN hybrid (15.1% exact exchange, which is 1/ε∞ in r²SCAN) are single points on those. Each supercell's energy follows our DFT code's search for lower electronic states, magnetic ones included. The reference is a perfect supercell of 896 atoms with the same length along the line. Forces are under 0.02 eV/Å, at the k-point (¼, ¼, ¼). Charged cells have Kumagai and Oba's correction, with r²SCAN's static permittivity (a mean of 10.0), and the two cells are aligned by the potential at the atoms farthest from the cores. A charge counts only where our own test finds its carriers bound to the defect, and not spread through the cell or along a core. A carrier that only a hybrid's own relaxation would trap is missed.", "search": "At the core the learned potential PET-MAD made 96 relaxations, from unlike hollows and other places and from random leaps. At each charge of the main search another learned potential relaxed 76 starts. In 168 more in all, the interstitial had changed places with a near atom. DFT relaxed 14 structures: the lowest of those, and at other charges its own lowest and some with a bond opened. The perfect crystal was searched likewise, with 2 in DFT.", "known_errors": "This kind of calculation missed its small check against measurements. In Si, r²SCAN binds neutral O 44% and neutral B 90% more strongly than measured, and neutral Au 53% more weakly, though measurements average over sites. A weaker check of sites, mostly against images of nitride alloys, passed with 9 of 10: in eight cases in GaN, AlN and diamond (four from one experiment) r²SCAN puts the solute on the observed side of the core, as its size alone would, and in GaN it picks the dislocation that gathers more Al, but not the one that gathers more Mg. Binding energies in other hosts, and the charge levels, are unchecked. In 15 repeats, a cell with 1.8 times the atoms changed r²SCAN's binding by 0.025 eV (3%) on average, and by up to 0.08 eV (20%) for a charged dopant in GaAs. In 5, a longer line changed it by 0.016 eV (1%) on average. In 29 random cases, two searches from different seeds, one twice as wide and neither with exchanges of atoms, gave main values within 0.05 eV in 25. For a vacancy and an interstitial in SiC they differed by 0.6 and 0.7 eV (19 and 66%). In 6 cases the energy at some charge differed by over 0.1 eV, so the other charges and the levels are less sure. On 67 bindings in 14 semiconductors, r²SCAN in VASP differed by 0.024 eV (2%) on average, and at most by 0.18 eV (43%), for Cu in InP. That leaves out five in which VASP ended in another spin state, and those in which it gave no value. In 58 tests of r²SCAN, PBEsol and RPBE on small cells, these settings gave forces within 0.5% of those at 600 eV with the default cores.", "doubts": ["Some of these results are doubtful; see the notes after them."], "charge": {"at_the_core": 1, "in_the_perfect_crystal": 1}, "binding_energy_eV": {"r²SCAN": 2.13, "HSE06": 2.11, "dielectric-dependent r²SCAN hybrid": 2.13}, "agreement": "All find attraction. They span 0.02 eV, or 1% of their mean size.", "by_charge": {"+3": {"r²SCAN at the core": "leaves holes in a band", "r²SCAN in the perfect crystal": "not calculated"}, "+1": {"r²SCAN at the core": "6 C + 6 Si at 2.19–2.73 Å, 0.0 μB", "r²SCAN in the perfect crystal": "6 C + 6 Si at 2.09–2.48 Å, 0.0 μB", "binding_eV": {"r²SCAN": 2.13, "HSE06": 2.11}}, "0": {"r²SCAN at the core": "6 C + 4 Si at 2.22–2.55 Å, 1.0 μB", "r²SCAN in the perfect crystal": "leaves electrons in a band"}, "−1": {"r²SCAN at the core": "6 C + 4 Si at 2.15–2.66 Å, 0.0 μB", "r²SCAN in the perfect crystal": "not calculated"}, "−3": {"r²SCAN at the core": "changes the other dislocation's bonds, probably by passing carriers to it", "r²SCAN in the perfect crystal": "not calculated"}}, "charge_levels": {"about": "Transitions between the charges that count, in eV above the perfect crystal's valence edge, so with no shallow, hydrogen-like ones. HSE06 has only the charges that r²SCAN makes stable in or near its gap, at the core or in the crystal. The core's are given only within the window in which the clean core stays neutral, as judged by the clean array's bands and by opening a bond to trap two carriers.", "r²SCAN": {"crystal's_gap": 2.61, "in_the_perfect_crystal": "none found", "window": [0.51, 2.07], "at_the_core": {"+1/0": 1.42, "0/−1": 1.91}, "binding_eV_with_the_Fermi_level_at_the_window's_ends": [2.13, 2.94]}, "HSE06": {"crystal's_gap": 3.14, "in_the_perfect_crystal": "none found", "window": [0.51, 2.61], "at_the_core": {"+1/0": 2.07, "0/−1": 2.23}, "binding_eV_with_the_Fermi_level_at_the_window's_ends": [2.11, 3.03]}}, "by_place": {"about": "r²SCAN's binding at each unlike place that it relaxed, with the charge +1 there and in the perfect crystal. ", "columns": ["x from the core's middle (Å)", "y", "the clean site's volume (% over the crystal's)", "nearest atoms", "binding (eV)"], "rows": [[2.3, 1.3, 1.1, "6 C + 6 Si at 2.19–2.73 Å", 2.13], [-0.3, 1.6, 3.3, "5 C + 5 Si at 2.03–2.51 Å", 1.18]]}, "structures_in_r²SCAN": {"about": "Of the main states. Atoms are given in Å from the guest, with z along the line, and at the core y normal to (0001). The crystal's nearest neighbours are 1.89 Å apart. An interstitial's clean site is the six nearest atoms of the clean cell. A Löwdin charge depends on its basis, and suits only a comparison of the two places.", "clean_core": {"period_ang": 3.08, "in_6.16_ang_of_line": {"rings_of_3_4_5_or_7_atoms": {"5": 2, "7": 6}, "atoms_without_their_four_usual_neighbours": {"C bonded to 1 C and 3 Si": 4}}, "shortest_and_longest_bonds_ang": {"Si–C": [1.82, 1.99], "C–C": [1.72, 1.72]}, "least_and_greatest_bond_angle_deg": [96, 134]}, "at_the_core": {"ang_from_the_core's_middle": 2.6, "side": "away from the extra half-plane (stretched)", "clean_site's_Voronoi_volume_percent_over_the_crystal's": 1.1, "electron's_potential_energy_at_the_clean_site_over_the_far_atoms'_eV": -0.25, "nearest_atoms": "6 C + 6 Si at 2.19–2.73 Å", "host_atoms_that_moved_over_0.3_bonds": 2, "Lowdin_charge_e": 0.81, "moment_added_to_the_cell_muB": 0.0, "charge_correction_eV": 0.07, "atoms": ["Na 0.00 0.00 0.00", "C -1.14 1.23 -1.41", "C 1.84 1.25 0.11", "Si 2.12 -0.70 0.14", "Si -1.72 -0.70 -1.31", "C -1.71 -1.41 0.57", "C -0.93 1.22 1.72", "Si -0.85 -0.72 2.06", "C 1.19 -1.41 -1.59", "C 1.16 -1.27 1.74", "Si 0.88 1.88 -1.47", "Si 0.91 1.90 1.70", "Si -1.99 1.87 0.13", "C -0.39 -1.44 -2.35"]}, "in_the_perfect_crystal": {"nearest_atoms": "6 C + 6 Si at 2.09–2.48 Å", "host_atoms_that_moved_over_0.3_bonds": 0, "Lowdin_charge_e": 0.82, "moment_added_to_the_cell_muB": 0.0, "charge_correction_eV": 0.07, "atoms": ["Na 0.00 0.00 0.00", "C 1.84 0.99 0.00", "C -0.92 0.99 1.59", "C -0.92 0.99 -1.59", "Si -0.98 -1.01 1.68", "Si -0.98 -1.01 -1.68", "Si 1.95 -1.01 0.00", "C 0.89 -1.56 1.54", "C 0.89 -1.56 -1.54", "C -1.79 -1.56 0.00", "Si 0.92 1.65 1.60", "Si 0.92 1.65 -1.60", "Si -1.85 1.65 0.00"]}}, "notes_on_the_results": {"doubts": ["With the guest taken out again, the dislocation relaxed up to 0.37 eV below the clean cell in r²SCAN. In every method such a fall is taken off the binding of each state whose core has changed in that way, which for the main one is 0.37 eV in r²SCAN, 0.39 eV in HSE06 and 0.39 eV in the dielectric-dependent r²SCAN hybrid. A state that is only about halfway there is unsure by the whole fall, and a level includes any difference between its two charges' falls."]}, "run_times": ["r²SCAN relaxation of the host alone in the dipole's cell, with a search for lower electronic states, in our DFT code (896 atoms): 529 s on 32 vCPUs (AMD EPYC).", "a search of a defect's sites and shapes, with the learned potential PET-MAD, 2 runs (896 atoms): 270 to 699 s each on 16 vCPUs (AMD EPYC, Intel Xeon).", "r²SCAN relaxation of the defect in the dipole's cell, with a search for lower electronic states, in our DFT code, 13 runs (897 atoms): 33 to 275 s each on one H100.", "relaxations with a learned potential, and not DFT, 13 runs (897 atoms): 12 to 55 s each on one shared H100.", "r²SCAN relaxation of the defect in the dipole's cell, with a search for lower electronic states, in our DFT code (897 atoms): 867 s on 32 vCPUs (Intel Xeon 6975P-C).", "r²SCAN relaxation of the host after the guest has left, in the dipole's cell, with a search for lower electronic states, in our DFT code, 3 runs (896 atoms): 33 to 41 s each on one H100.", "HSE06 single point of the defect in the dipole's cell, with a search for lower electronic states, in our DFT code, 3 runs (897 atoms): 62 to 68 s each on one H100.", "HSE06 single point of the host alone in the dipole's cell, with a search for lower electronic states, in our DFT code (896 atoms): 61 s on one H200.", "HSE06 single point of the host after the guest has left, in the dipole's cell, with a search for lower electronic states, in our DFT code (896 atoms): 60 s on one H100.", "r²SCAN relaxation of carriers that the clean core traps, in the dipole's cell, with a search for lower electronic states, in our DFT code, 2 runs (896 atoms): 3,020 to 3,118 s each on 32 vCPUs (AMD EPYC).", "dielectric-dependent r²SCAN hybrid single point of the defect in the dipole's cell, with a search for lower electronic states, in our DFT code (897 atoms): 86 s on one H100.", "dielectric-dependent r²SCAN hybrid single point of the host alone in the dipole's cell, with a search for lower electronic states, in our DFT code (896 atoms): 83 s on one H100.", "dielectric-dependent r²SCAN hybrid single point of the host after the guest has left, in the dipole's cell, with a search for lower electronic states, in our DFT code (896 atoms): 84 s on one H100.", "r²SCAN relaxation of the host alone in the perfect supercell, with a search for lower electronic states, in our DFT code (896 atoms): 455 s on 32 vCPUs (AMD EPYC).", "r²SCAN relaxation of the defect in the perfect supercell, with a search for lower electronic states, in our DFT code (897 atoms): 2,515 s on 32 vCPUs (Intel Xeon).", "r²SCAN relaxation of the defect in the perfect supercell, with a search for lower electronic states, in our DFT code (897 atoms): 68 s on one H100.", "HSE06 single point of the defect in the perfect supercell, with a search for lower electronic states, in our DFT code (897 atoms): 64 s on one H100.", "HSE06 single point of the host alone in the perfect supercell, with a search for lower electronic states, in our DFT code (896 atoms): 61 s on one H200.", "dielectric-dependent r²SCAN hybrid single point of the defect in the perfect supercell, with a search for lower electronic states, in our DFT code (897 atoms): 89 s on one H100.", "dielectric-dependent r²SCAN hybrid single point of the host alone in the perfect supercell, with a search for lower electronic states, in our DFT code (896 atoms): 88 s on one H100."]}